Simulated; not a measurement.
{"formula": "Fe4Pd5Pt4", "space_group": "I4/m", "property": "relaxed structure and formation energy", "method": {"name": "r²SCAN", "program": "our DFT code", "known_error": "On magnetic metals in our tests, it missed measured formation enthalpies by 0.08 eV per atom and volumes by 2% on average. Its competing phases and elements may have used any of our builds. Put on one zero, their energies agreed within 0.13 meV per atom in nine of ten, but about one magnetic run in fifty ended in another state."}, "notes": ["A learned potential took the relaxation's first steps, and DFT finished it. No distortion of lower symmetry was looked for, except any that an order of spins or orbitals brings, so the crystal may be unstable against one.", "The values with spin–orbit coupling rest on a further run, with no atom moved and the spins started along c. All the others leave it out. In our tests on six compounds, our DFT code and VASP differed by 0.01 eV per atom on average in the coupling's effect on the formation energy.", "The hull is built from a list of measured and predicted phases of these elements, in the same method. Most of those were relaxed by a learned potential and then loosely by DFT, which in a few left the potential's cell as it was.", "In our tests the cohesive energies of 22 transition metals missed by 0.4 eV per atom on average, and a compound carries its elements' errors in proportion.", "The states at the Fermi level are averaged over about 0.1 eV.", "A label such as Pd1 counts that element's sites, in the structure's order.", "The formation energy is relative to ferromagnetic bcc Fe, fcc Pd (ferromagnetic in r²SCAN, unlike the real metal; the moments lower that metal by about 10 meV per Pd atom) and fcc Pt.", "Our list of phases has no other structure of this formula, so none was compared.", "r²SCAN puts the magnetic metals Cr, Fe and Co too low in energy beside many of their compounds, so one that has been made can seem unstable, most of all where that element is among its competing phases. In our tests, the formation energies of CoSb, Co₂P, Zr₂Co, HfCo₂, FeGe, FeSi and Cr₃Si lay about 0.1 to 0.2 eV per atom above measured ones, but those of Pt's alloys with Cr or Fe (CrPt₃, FePt, FePt₃ and Fe₃Pt) lay about as far below.", "r²SCAN can give a metal moments that are too large, or that the real one lacks, and can choose the wrong order."], "structure": {"cell": {"a": 9.707, "c": 3.974}, "sites": [["Fe", "8h", 0.1391, 0.2341, 0], ["Pd", "2a", 0, 0, 0], ["Pd", "8h", 0.3108, 0.4418, 0], ["Pt", "8h", 0.0912, 0.6209, 0]], "relaxed_in": "r²SCAN", "before_relaxation": {"source": "a calculated one from the Alexandria database", "space_group": "I4/m", "cell": {"a": 9.801, "c": 3.969}, "sites": [["Fe", "8h", 0.1446, 0.2331, 0], ["Pd", "2a", 0, 0, 0], ["Pd", "8h", 0.3093, 0.4485, 0], ["Pt", "8h", 0.0873, 0.6215, 0]]}}, "values": {"formation_energy_eV_per_atom": -0.229, "energy_above_hull_meV_per_atom": 14, "cohesive_energy_eV_per_atom": 4.99, "band_gap_eV": 0.0, "states_at_fermi_level_per_eV_per_atom": 0.52, "unenhanced_sommerfeld_coefficient_mJ_per_K2_per_mol_of_atoms": 1.22, "density_g_per_cm3": 13.62, "volume_Å3_per_atom": 14.4, "magnetic_order": "ferromagnetic", "kind_of_order_is_decided_in_this_method": true, "net_moment_μB_per_formula_unit": 16.75, "formation_energy_with_spin_orbit_eV_per_atom": -0.217, "band_gap_with_spin_orbit_eV": 0.0, "states_at_fermi_level_with_spin_orbit_per_eV_per_atom": 0.49, "dimensions_of_bonding": 3, "is_polar": false, "nearest_neighbours_Å": {"Fe–Pd": 2.62, "Fe–Pt": 2.62}, "neighbours": {"Fe": "6 Pd at 2.62 to 2.79 Å, 4 Pt (2 at 2.62, 1 at 2.64 and 1 at 2.71 Å) and 2 Fe at 2.95 Å [cuboctahedron]", "Pd1": "4 Fe at 2.64 Å and 8 Pd at 2.76 Å [cuboctahedron]", "Pd2": "5 Fe (1 at 2.62, 2 at 2.66 and 2 at 2.79 Å), 4 Pd (2 at 2.72 and 2 at 2.76 Å) and 3 Pt (2 at 2.73 and 1 at 2.75 Å) [cuboctahedron]", "Pt": "4 Fe (2 at 2.62, 1 at 2.64 and 1 at 2.71 Å), 3 Pd (2 at 2.73 and 1 at 2.75 Å) and 5 Pt (4 at 2.88 and 1 at 2.94 Å) [cuboctahedron]"}, "lowest_mixture_of_other_formulas": [{"formula": "Fe2Pd7", "space_group": "Fmmm", "share_of_atoms": 0.385, "formation_energy_eV_per_atom": -0.157, "structure_is_by_analogy": true}, {"formula": "FePdPt2", "space_group": "P4/mmm", "share_of_atoms": 0.342, "formation_energy_eV_per_atom": -0.261, "structure_is_by_analogy": true}, {"formula": "FePt", "space_group": "P4/mmm", "share_of_atoms": 0.274, "formation_energy_eV_per_atom": -0.341, "structure_is_from": "the Materials Project"}], "energy_above_that_mixture_meV_per_atom": 14}, "run_times": {"relaxation_and_ground_state": ["The learned potential PET-OMat, first guess at the structure, which DFT may not use (13 atoms): 10 s on 4 vCPUs (AMD EPYC).", "Our DFT code, r²SCAN single point, 5 runs (13 atoms): from 15 s (180 k-points, light settings) to 58 s (192 k-points, spin-polarised, light settings) on 4 vCPUs (Intel Xeon), summing to 2.9 min.", "Our DFT code, r²SCAN single point, 11 runs (spin-polarised): from 12 s (13 atoms, 180 k-points, light settings) to 55 s (26 atoms, 252 k-points) on 16 vCPUs, summing to 5.2 min.", "Our DFT code, r²SCAN relaxation, 2 runs (spin-polarised, 5 steps): 21 s (13 atoms, 192 k-points) and 32 s (26 atoms, 108 k-points) on 16 vCPUs (AMD EPYC).", "Our DFT code, r²SCAN single point with band energies (13 atoms, 648 k-points, bands at 195 k-points, spin-polarised): 61 s on 16 vCPUs (AMD EPYC).", "Our DFT code, r²SCAN single point with density of states (13 atoms, 162 k-points, 1,296-point k-mesh for the density of states, spin-polarised): 29 s on 16 vCPUs (Intel Xeon).", "Our DFT code, r²SCAN+SOC single point with density of states (13 atoms, 162 k-points, 1,296-point k-mesh for the density of states): 75 s on 16 vCPUs (AMD EPYC).", "Together these used 2.6 vCPU-hours."]}}